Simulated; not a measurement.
{"formula": "BaSrAuSb", "space_group": "F-43m", "property": "Seebeck coefficient against doping and temperature", "of": {"carriers": "holes"}, "method": {"name": "Boltzmann equation at a constant relaxation time, on HSE06's bands with spin–orbit coupling, as our own script fitted them to its levels and r²SCAN's", "program": "The DFT code and BoltzTraP2 26.3.1", "known_error": "In our tests on 16 doped crystals with gaps under 1 eV in r²SCAN, it missed 66 measured coefficients by 20 μV/K in the median, and nine in ten by under 70."}, "notes": ["BoltzTraP2 interpolated the bands from 342 k-points that symmetry leaves distinct, and misses further points near the edges by about 1 meV.", "Each mass is that of one parabolic band with as many holes and the same conductivity or Seebeck coefficient. Those are of the holes alone, and count the undoped crystal's own among them.", "While one sign of carrier conducts, the coefficient depends on how the relaxation time changes with energy, and not on its length. The second set of values has scattering in proportion to the density of states, which in doped crystals missed measurements by more, nearly always falling short, and sometimes had the wrong sign.", "Doping only moves the Fermi level in the static crystal's bands, which is crude at 10²¹ per cm³. Phonon drag and polarons are left out, and whether the crystal can be so doped or so heated isn't calculated.", "The remaining notes are on the crystal's structure and ground state.", "Without spin–orbit coupling, a narrow gap in r²SCAN+rVV10 of a compound of Sb, Te, Hg or Tl can be too wide as well as too narrow."], "caution": "Some of these results are doubtful; see the notes after them.", "structure": {"cell": {"a": 8.028}, "sites": [["Ba", "4a", 0, 0, 0], ["Sr", "4b", 0.5, 0.5, 0.5], ["Au", "4c", 0.25, 0.25, 0.25], ["Sb", "4d", 0.75, 0.75, 0.75]], "relaxed_in": "r²SCAN+rVV10", "starting_structure": "a calculated one from the Alexandria database"}, "values": {"net_doping_per_cm3": [1e+18, 1e+19, 1e+20, 1e+21], "seebeck_coefficient_microvolt_per_K": {"300 K": [517, 320, 141, 53], "600 K": [618, 422, 234, 94], "900 K": [236, 471, 291, 122]}, "seebeck_coefficient_with_scattering_by_density_of_states_microvolt_per_K": {"300 K": [475, 277, 94, 28], "600 K": [552, 357, 168, 60], "900 K": [132, 401, 226, 91]}, "conductivity_over_relaxation_time_1e18_per_ohm_m_s": {"300 K": [0.11, 1.1, 11, 85], "600 K": [0.1, 1.0, 9.7, 83], "900 K": [0.2, 0.93, 9.0, 80]}, "undoped_seebeck_coefficient_microvolt_per_K": {"600 K": -151, "900 K": -71}, "undoped_seebeck_coefficient_with_scattering_by_density_of_states_microvolt_per_K": {"600 K": -271, "900 K": -142}, "undoped_conductivity_over_relaxation_time_1e18_per_ohm_m_s": {"600 K": 0.0067, "900 K": 0.18}, "undoped_carriers_of_each_sign_per_cm3": {"600 K": 2.7e+16, "900 K": 8.8e+17}, "fermi_level_below_the_valence_band_top_eV": {"300 K": [-0.1, -0.04, 0.04, 0.23], "600 K": [-0.25, -0.13, 0.0, 0.22], "900 K": [-0.39, -0.25, -0.06, 0.2]}, "conductivity_mass_in_electron_masses": {"300 K": [0.25, 0.25, 0.27, 0.33], "600 K": [0.28, 0.28, 0.29, 0.34], "900 K": [0.31, 0.31, 0.31, 0.35]}, "seebeck_mass_in_electron_masses": {"300 K": [1.2, 1.2, 1.2, 1.8], "600 K": [1.3, 1.3, 1.4, 1.7], "900 K": [1.4, 1.4, 1.5, 1.5]}, "highest_power_factor_over_relaxation_time_1e10_W_per_m_K2_s": {"300 K": 24, "600 K": 75, "900 K": 120}, "doping_at_that_power_factor_per_cm3": {"300 K": 8e+20, "600 K": 7e+20, "900 K": 7e+20}, "seebeck_coefficient_at_that_power_factor_microvolt_per_K": {"300 K": 60, "600 K": 113, "900 K": 146}, "with_a_coefficient_of_at_least_100_microvolt_per_K": {"highest_power_factor_over_relaxation_time_1e10_W_per_m_K2_s": {"300 K": 21}, "doping_at_that_power_factor_per_cm3": {"300 K": 2e+20}, "seebeck_coefficient_at_that_power_factor_microvolt_per_K": {"300 K": 101}}, "gap_of_these_bands_eV": 0.85}, "ground_state": {"method": "r²SCAN+rVV10", "program": "dft", "energy_above_hull_meV_per_atom": 29, "magnetic_order": "none"}, "notes_on_the_results": {"notes": ["The bands are r²SCAN's, corrected by a fit to HSE06's own levels at 49 k-points. Near the edges the fit misses a point that is left out of it by about 4 meV, on average.", "The bands have a gap of 0.85 eV, against a gap of 0.81 eV in r²SCAN with spin–orbit coupling.", "Within 0.3 eV of their top, the valence bands have maxima at L (4 valleys). Valleys with a barrier of under 15 meV between them count as one.", "The undoped crystal's own electrons and holes change the coefficient by 10 μV/K or more up to 10¹⁹ per cm³ at 900 K, and the second set's often at heavier doping and lower temperature too. Those values hang on the gap, and on giving electrons and holes the same relaxation time.", "The undoped values hang on the gap, and the coefficient above all on the assumption that electrons and holes have the same relaxation time. At 600 K they hold only for a perfect crystal, since a real one's defects can outnumber so few carriers. At 300 K the gap is too wide for the sums to give them.", "The highest power factor is sought among the dopings of 10¹⁷ to 10²¹ per cm³ that give the coefficient the carriers' own sign, and leave the Fermi level within 0.5 eV of the gap. At 300 K its coefficient is under 100 μV/K in size, so the carriers' own conduction of heat would leave a poor thermoelectric."]}, "run_times": {"this_property": ["r²SCAN single point, 2 runs (4 atoms): 5 s (4×4×4 k-mesh) and 6 s (7×7×7 k-mesh) on 4 vCPUs (AMD EPYC).", "r²SCAN single point with band energies, 5 runs (4 atoms, 4×4×4 k-mesh): from 6 s (bands at 6 k-points) to 11 s (bands at 44 k-points) on 4 vCPUs (AMD EPYC), summing to 43 s.", "r²SCAN+SOC single point with band energies, 4 runs (4 atoms, 4×4×4 k-mesh): from 7 s (bands at 4 k-points) to 12 s (bands at 29 k-points) on 4 vCPUs (AMD EPYC), summing to 39 s.", "r²SCAN+SOC single point with band energies, 3 runs (4 atoms, 4×4×4 k-mesh): from 10 s (bands at 76 k-points) to 18 s (bands at 142 k-points) on 16 vCPUs (AMD EPYC), summing to 46 s.", "Gaussian-process model of a hybrid's correction to the bands, 3 runs: 2 to 3 s each on 4 vCPUs (AMD EPYC), summing to 7 s.", "HSE06+SOC single point with band energies, 2 runs (4 atoms, 4×4×4 k-mesh, light settings): 41 s (bands at 18 k-points) and 52 s (bands at 23 k-points) on 16 vCPUs (AMD EPYC).", "BoltzTraP2, band interpolation and Boltzmann transport (4 atoms, 10 bands, 342 irreducible k-points): 15 s on 4 vCPUs (AMD EPYC).", "BoltzTraP2, band interpolation and search for valleys (4 atoms, 10 bands, 342 irreducible k-points): 14 s on 4 vCPUs (AMD EPYC).", "Together these used 46 vCPU-minutes."]}}